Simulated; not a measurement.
{"material": "Cu(111) on SrO(001) (rock salt structure)", "family": "metal films on oxides and halides", "design": {"metal": "Cu(111)", "substrate": "SrO(001)"}, "interface": "Cu(111) on SrO(001) (rock salt structure)", "metal_structure": "fcc", "model": "A clean film on a clean face, at 0 K. It is strained to a common cell with at least six of its atoms to a layer, and never to a smaller one or a multiple of that, even where the two lattices match, so it usually meets the face at many different sites. The work of adhesion is the work to part them, or twice the metal's surface energy if that is less. The contact angle follows from it by the Young–Dupré equation.", "method": "r²SCAN+rVV10 with PAW at 450 eV, in the DFT code. The learned potential PET-MAD searched for the face's reconstruction and the film's placing, and DFT relaxed the lowest that it found, with the ceramic's lower half held and the film's outer layers rigid. There is no dipole correction. Each material's crystal and surface energy, and an insulator's band edges, were calculated once beforehand, and aren't among this design's timed runs.", "check_against_measurements": {"summary": "The work of adhesion was compared with published wetting, mostly read at second hand (Harding 1970, Ogino 1973, Li 1992, Gladkikh 2015, and others). Nearly all is of liquid drops, whose works were divided by 0.78, the median ratio of the liquids' measured tensions to the calculated surface energies. On 46 pairs, changes were 0.73 J/m² off, against 0.84 for predicting none, but changes of substrate alone were no better than predicting none, and Fe, Co and Ni on silica came out about 1 J/m² too low. So the least change is supported only for a change of metal. A single contact angle, fitted to all pairs, does better, at 0.60. Pairs that reacted in the laboratory were left out, though some are allowed here, such as Ti on MgO. The angle was not scored, and the height and the barrier are unchecked. Three pairs that were found later, on Y₂O₃ and BaTiO₃, were missed by 0.4 to 0.6 J/m², and leave those figures nearly as they are. Only 16 of the listed crystals were compared, so the rest are unchecked, as are films of Sb, Bi and compounds.", "properties": {"work of adhesion": {"bar": "missed, with an error in a change of 0.73 J/m² where at most 0.45 was allowed, and 73% of signs right where 80% were needed", "least_change_taken_as_resolved": "0.8 J/m²"}}, "failed": {"a work of adhesion's change between two substrates": "an error in a change of 0.68 J/m², against a bar of 0.45 and 0.60 for predicting no change"}}, "work_of_adhesion_J_per_m2": 0.82, "work_to_part_J_per_m2": 0.82, "work_to_part_before_sides_relax_J_per_m2": 1.23, "work_to_part_by_PET_MAD_J_per_m2": 0.52, "given_back_as_sides_relax_J_per_m2": {"film": 0.28, "ceramic": 0.13}, "contact_angle_degrees": 124, "metal_surface_energy_J_per_m2": 1.85, "ceramic_surface_energy_mean_of_both_faces_J_per_m2": 0.76, "first_layer_above_highest_ceramic_atom_angstrom": 2.59, "first_layer_to_nearest_ceramic_atom": {"Cu–O": {"least_angstrom": 2.03, "mean_angstrom": 3.25, "film_atoms": 12, "film_atoms_near_the_least": 2, "near_means_within_angstrom": 0.35}, "Cu–Sr": {"least_angstrom": 3.02, "mean_angstrom": 3.23, "film_atoms": 12, "film_atoms_near_the_least": 12, "near_means_within_angstrom": 0.35}}, "in_the_top_angstrom_of_a_cell_of_the_bare_face": "1 Sr and 1 O", "area_angstrom2": 66.1, "film_principal_strains": [0.0207, -0.0178], "angle_as_laid_between_film_shortest_in_plane_bond_and_face_shortest_repeat_degrees": 14.0, "k_mesh": [5, 2, 1], "electron_barrier_with_HSE06_edges_eV": 2.35, "ceramic_HSE06_gap_on_its_mesh_eV": 4.79, "barrier_range_over_the_middle_atoms_eV": 0.72, "barrier_definition": "The bulk's HSE06 conduction edge, lined up on the electrostatic potential at the slab's middle atoms, less the slab's r²SCAN+rVV10 Fermi level. The range is the span of those atoms' line-ups. That span is between single sites of a thin, relaxed slab, and isn't the mean's error. In 173 test designs the innermost atoms alone moved the mean by at most about 0.25 eV.", "bulk_HSE06_and_r2SCAN_edges_seconds_on_16_CPUs": 6, "structure_relaxed_by_PET_MAD": {"cell_angstrom": [[3.635, 3.635, 0.0], [-7.269, 10.904, 0.0], [0.0, 0.0, 27.797]], "elements": ["O", "O", "O", "O", "O", "Sr", "Sr", "Sr", "Sr", "Sr", "O", "O", "O", "O", "O", "Sr", "Sr", "Sr", "Sr", "Sr", "O", "O", "O", "O", "O", "Sr", "Sr", "Sr", "Sr", "Sr", "O", "O", "O", "O", "O", "Sr", "Sr", "Sr", "Sr", "Sr", "Cu", "Cu", "Cu", "Cu", "Cu", "Cu", "Cu", "Cu", "Cu", "Cu", "Cu", "Cu", "Cu", "Cu", "Cu", "Cu", "Cu", "Cu", "Cu", "Cu", "Cu", "Cu", "Cu", "Cu", "Cu", "Cu", "Cu", "Cu", "Cu", "Cu", "Cu", "Cu", "Cu", "Cu", "Cu", "Cu", "Cu", "Cu", "Cu", "Cu", "Cu", "Cu", "Cu", "Cu", "Cu", "Cu", "Cu", "Cu"], "positions_angstrom": [[-1.817, 9.086, 5.555], [-5.452, 9.086, 5.555], [-5.452, 12.721, 5.555], [1.817, 5.451, 5.555], [-1.817, 5.451, 5.555], [-3.635, 7.269, 5.5], [-3.635, 10.904, 5.5], [-3.635, 14.538, 5.5], [-0.0, 3.634, 5.5], [-0.0, 7.269, 5.5], [-3.635, 7.27, 8.036], [-3.635, 10.904, 8.036], [0.0, 0.0, 8.036], [-0.0, 3.635, 8.036], [0.0, 7.27, 8.036], [-1.817, 9.087, 8.036], [-5.452, 9.087, 8.036], [1.817, 1.817, 8.036], [1.817, 5.452, 8.036], [-1.817, 5.452, 8.036], [-1.81, 9.095, 10.664], [-5.412, 9.06, 10.646], [1.793, 1.856, 10.646], [1.827, 5.458, 10.664], [-1.809, 5.458, 10.634], [-3.632, 7.28, 10.636], [-3.63, 10.91, 10.63], [0.007, 0.004, 10.63], [0.013, 3.636, 10.636], [0.006, 7.275, 10.621], [-3.581, 7.252, 13.427], [-3.612, 10.906, 13.062], [-7.263, 10.923, 13.06], [-0.012, 3.683, 13.425], [0.014, 7.28, 13.039], [-1.802, 9.099, 13.271], [-5.471, 9.126, 13.254], [-5.41, 12.698, 13.254], [1.832, 5.464, 13.271], [-1.805, 5.46, 13.19], [0.966, 8.222, 16.138], [1.553, 5.798, 16.25], [-5.099, 14.292, 16.188], [-2.679, 13.681, 16.194], [-2.064, 11.237, 16.196], [-1.45, 8.809, 16.251], [2.768, 10.026, 16.123], [3.435, 7.538, 15.502], [-3.297, 16.095, 16.199], [-0.846, 15.483, 16.195], [-0.239, 13.063, 16.188], [0.286, 10.693, 15.502], [1.377, 9.627, 18.126], [2.033, 7.214, 18.16], [-4.666, 15.669, 18.228], [-2.237, 15.069, 18.217], [-1.634, 12.639, 18.206], [-0.993, 10.221, 18.179], [-0.401, 7.768, 18.208], [3.788, 8.978, 18.166], [-2.866, 17.509, 18.166], [-4.063, 13.243, 18.216], [0.197, 14.442, 18.225], [0.78, 11.997, 18.177], [1.837, 10.987, 20.241], [2.443, 8.564, 20.241], [3.049, 6.14, 20.241], [-1.797, 16.439, 20.241], [-1.192, 14.016, 20.241], [-0.586, 11.593, 20.241], [0.02, 9.169, 20.241], [0.626, 6.746, 20.241], [1.232, 4.323, 20.241], [-3.615, 14.622, 20.241], [-3.009, 12.198, 20.241], [-2.403, 9.775, 20.241], [1.03, 8.16, 22.297], [1.636, 5.737, 22.297], [-5.028, 14.218, 22.297], [-2.605, 13.612, 22.297], [-1.999, 11.189, 22.297], [-1.394, 8.766, 22.297], [2.847, 9.977, 22.297], [3.453, 7.554, 22.297], [-3.211, 16.035, 22.297], [-0.788, 15.429, 22.297], [-0.182, 13.006, 22.297], [0.424, 10.583, 22.297]]}, "structure_relaxed_by_DFT": {"cell_angstrom": [[3.635, 3.635, 0.0], [-7.269, 10.904, 0.0], [0.0, 0.0, 27.797]], "elements": ["O", "O", "O", "O", "O", "Sr", "Sr", "Sr", "Sr", "Sr", "O", "O", "O", "O", "O", "Sr", "Sr", "Sr", "Sr", "Sr", "O", "O", "O", "O", "O", "Sr", "Sr", "Sr", "Sr", "Sr", "O", "O", "O", "O", "O", "Sr", "Sr", "Sr", "Sr", "Sr", "Cu", "Cu", "Cu", "Cu", "Cu", "Cu", "Cu", "Cu", "Cu", "Cu", "Cu", "Cu", "Cu", "Cu", "Cu", "Cu", "Cu", "Cu", "Cu", "Cu", "Cu", "Cu", "Cu", "Cu", "Cu", "Cu", "Cu", "Cu", "Cu", "Cu", "Cu", "Cu", "Cu", "Cu", "Cu", "Cu", "Cu", "Cu", "Cu", "Cu", "Cu", "Cu", "Cu", "Cu", "Cu", "Cu", "Cu", "Cu"], "positions_angstrom": [[-1.817, 9.086, 5.555], [-5.452, 9.086, 5.555], [-5.452, 12.721, 5.555], [1.817, 5.451, 5.555], [-1.817, 5.451, 5.555], [-3.635, 7.269, 5.5], [-3.635, 10.904, 5.5], [-3.635, 14.538, 5.5], [-0.0, 3.634, 5.5], [-0.0, 7.269, 5.5], [-3.635, 7.27, 8.036], [-3.635, 10.904, 8.036], [0.0, 0.0, 8.036], [0.0, 3.635, 8.036], [0.0, 7.27, 8.036], [-1.817, 9.087, 8.036], [-5.452, 9.087, 8.036], [1.817, 1.817, 8.036], [1.817, 5.452, 8.036], [-1.817, 5.452, 8.036], [-1.812, 9.094, 10.683], [-5.41, 9.056, 10.66], [1.788, 1.857, 10.66], [1.826, 5.456, 10.682], [-1.811, 5.456, 10.648], [-3.633, 7.279, 10.61], [-3.633, 10.912, 10.612], [0.01, 0.0, 10.611], [0.012, 3.634, 10.609], [0.006, 7.274, 10.603], [-3.581, 7.245, 13.472], [-3.618, 10.905, 13.037], [-7.265, 10.916, 13.035], [-0.019, 3.684, 13.474], [0.011, 7.276, 13.013], [-1.806, 9.1, 13.239], [-5.479, 9.131, 13.225], [-5.404, 12.692, 13.226], [1.834, 5.46, 13.239], [-1.806, 5.458, 13.162], [0.968, 8.225, 16.132], [1.558, 5.796, 16.224], [-5.091, 14.282, 16.166], [-2.681, 13.671, 16.179], [-2.076, 11.24, 16.173], [-1.455, 8.808, 16.224], [2.769, 10.024, 16.117], [3.434, 7.537, 15.485], [-3.29, 16.081, 16.174], [-0.854, 15.48, 16.182], [-0.249, 13.065, 16.166], [0.279, 10.693, 15.483], [1.38, 9.615, 18.12], [2.03, 7.198, 18.138], [-4.666, 15.657, 18.195], [-2.239, 15.056, 18.193], [-1.633, 12.626, 18.183], [-0.992, 10.212, 18.145], [-0.403, 7.759, 18.179], [3.792, 8.962, 18.134], [-2.864, 17.493, 18.142], [-4.064, 13.233, 18.192], [0.196, 14.431, 18.194], [0.78, 11.986, 18.145], [1.83, 10.988, 20.2], [2.436, 8.565, 20.2], [3.042, 6.142, 20.2], [-1.805, 16.44, 20.2], [-1.199, 14.017, 20.2], [-0.593, 11.594, 20.2], [0.013, 9.171, 20.2], [0.618, 6.748, 20.2], [1.224, 4.325, 20.2], [-3.622, 14.623, 20.2], [-3.016, 12.2, 20.2], [-2.41, 9.777, 20.2], [1.022, 8.161, 22.256], [1.628, 5.738, 22.256], [-5.036, 14.219, 22.256], [-2.612, 13.613, 22.256], [-2.007, 11.19, 22.256], [-1.401, 8.767, 22.256], [2.84, 9.979, 22.256], [3.445, 7.556, 22.256], [-3.218, 16.036, 22.256], [-0.795, 15.431, 22.256], [-0.189, 13.008, 22.256], [0.416, 10.584, 22.256]]}, "notes_on_the_results": {"warnings": ["The ceramic's top, from which the height is taken, is at its highest O, and 0.31 Å above the bare face's. Of the atoms in its outer 1 Å, 2 of 5 O have risen by 0.37 Å. The rest have kept their heights within 0.1 Å."]}, "run_times": ["search of a film's placings with PET-MAD (88 atoms): 82 s on 16 vCPUs (AMD EPYC).", "r²SCAN+rVV10 relaxation of a slab, 5 runs (40 to 88 atoms): 41 to 456 s each on 16 vCPUs (AMD EPYC, Intel Xeon).", "r²SCAN+rVV10 levels of a slab (88 atoms): 67 s on 16 vCPUs (Intel Xeon)."]}